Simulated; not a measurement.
{"formula": "CaIn2O4", "space_group": "Fd-3m", "property": "point defect", "of": {"defect": "Ca on In's site"}, "method": {"name": "r²SCAN supercell at one k-point, searched from several starting structures in PBEsol, corrected for its size, and set against HSE06's band edges", "program": "VASP 6.6.1, with our DFT code for the band edges and the permittivity, and pydefect 0.10.1 for the correction", "known_error": "This sort of defect wasn't checked systematically, but donors' levels deeper than 0.1 eV were 0.4 eV from measured ones on average, and anion vacancies' 0.6 eV, and localised holes were up to 0.8 eV too deep; formation energies were 0.5 eV off for Schottky and Frenkel pairs, nearly all in halides, and a like calculation of neutral oxygen vacancies was 0.8 eV off."}, "notes": ["Charges from +1 to −1 were calculated, in a supercell of 84 atoms whose images lie 11.4 Å apart. There, at one mean-value k-point, away from Γ, VASP relaxed nine defect structures with PBEsol, and then, with r²SCAN, the best at each charge that the defect held. A relaxation stops, often at its first step in the second functional, once it is predicted to gain under 4 meV more in the first or 8 meV in the second, and that gain is counted. One that runs out of steps may have up to 50 meV left. The size correction (after Kumagai and Oba) uses a static permittivity of 9.3.", "The remaining notes are on the crystal's structure and ground state.", "The gap in r²SCAN is typically 20 to 30% too narrow, by our tests."], "caution": "Some of these results are doubtful; see the notes after them.", "values": {"host_band_gap_eV": 3.56, "stable_charges": [0, -1], "further_charges_may_be_stable": true, "transition_levels": [{"charges": "0/-1", "above_valence_band_eV": 0.94, "below_conduction_band_eV": 2.62, "kind": "hole localised at the defect"}], "formation_energy_with_fermi_level_at_valence_band_top_eV": {"+1": 2.86, "0": 1.94, "-1": 2.88}, "formation_energy_with_fermi_level_in_mid_gap_eV": 1.1, "growth_for_these_energies": {"favours_the_defect": "most", "chemical_potentials_from_elements_at_0_K_eV": {"Ca": -5.34, "In": -3.0}, "in_equilibrium_with": ["O₂ gas at 1000 K and 1 bar", "solid CaO from the Materials Project"]}, "opposite_growth": {"chemical_potentials_from_elements_at_0_K_eV": {"Ca": -3.4, "In": 0.0}, "in_equilibrium_with": ["elemental In", "solid In₂O₃ from the Materials Project"], "adds_to_formation_energy_eV": 1.07}, "unpaired_electrons": {"0": 1, "-1": 0}, "capture_of_a_carrier": {"charge_before": 0, "captures": "electron", "zero_phonon_line_eV": 2.62, "relaxation_energy_eV": 0.95, "mean_phonon_energy_meV": 47, "huang_rhys_factor": 20.2, "classical_barrier_to_nonradiative_capture_eV": 0.73, "emission_peak_if_radiative_eV": 1.67, "emission_width_at_300_K_eV": 0.59}}, "structure": {"origin_choice": 2, "cell": {"a": 9.28}, "sites": [["Ca", "8a", 0.125, 0.125, 0.125], ["In", "16d", 0.5, 0.5, 0.5], ["O", "32e", 0.264, 0.264, 0.264]], "relaxed_in": "r²SCAN", "starting_structure": "a calculated one from the Materials Project"}, "ground_state": {"method": "r²SCAN", "program": "our DFT code", "energy_above_hull_meV_per_atom": 16, "magnetic_order": "none"}, "notes_on_the_results": {"notes": ["Aligned by the mean electrostatic potential, HSE06's valence-band top lies 0.69 eV below r²SCAN's, and its conduction-band bottom 0.23 eV above r²SCAN's, whose gap is 2.64 eV with the supercell's settings. Unless it is said below, a deep level stays put while those edges move, so its depth changes by that edge's shift.", "At the level (0/−1) the hole is localised on a single O (one with 2 Ca and 2 In neighbours). Its energy is taken from the orbital that it empties, in the distorted cell with that orbital filled, since r²SCAN would spread it out, and moves with the valence-band top from r²SCAN to HSE06. It isn't known whether the defect can turn positive, since no starting structure put a second hole into the first one's distortion.", "At a charge of −1, it has 6 O at 2.34 Å, where In had 6 O at 2.20 Å. At a charge of 0 the defect has the localised hole. 74% of its orbital is on one O, with 6% on another O nearby. The first O's 2 bonds to In, of 2.17 Å, lengthen by 0.11 Å, and its 2 bonds to Ca, of 2.20 to 2.34 Å, lengthen by 0.12 Å.", "At a charge of 0 the defect can capture an electron from the conduction-band bottom, which frees 2.62 eV. The atoms then move, by 2.5 amu^½ Å in mass-weighted distance, and give 0.95 eV to phonons, so the emission peaks at 1.67 eV. Of that relaxation, 0.30 eV is the correction for the cell's size, mostly for the ions' polarisation beyond it. The motion and its forces are only those within the cell. By the forces that set off that motion, the phonons' mean energy is 47 meV, and so the Huang–Rhys factor is 20. That makes the band 0.50 eV wide at half its height in the cold, and 0.59 eV at 300 K. The two states' parabolas cross 0.73 eV up, which is the classical barrier to capture without light. Any error in HSE06's gap passes into these energies. Stiff modes rule the phonons' mean energy, so the Huang–Rhys factor is a lower bound. In our tests in GaN, this method's emission peaks were 0.15 to 0.9 eV too low.", "By this method a hole also traps itself in the perfect crystal, by 0.28 eV, so no more than the rest of its depth binds it to the defect.", "O₂ is taken as no richer than at 1000 K and 1 bar, and all else is at 0 K. With the Fermi level less than 0.68 eV below the conduction-band bottom its energy is below zero, so it would form until it had pushed the Fermi level back.", "Only the nearest neighbours are listed, so longer bonds may be left out. HSE06 often makes so wide a gap too narrow, by a few tenths of an eV or, in the widest, by over 2 eV, so levels may lie further from one edge or both than is given, and one just inside the true gap may be missed. The edges' error also passes into the formation energies of charged states, and of those with a shallow or localised carrier.", "The remaining notes are on the crystal's structure and ground state.", "The crystal lies 16 meV per atom above another structure of this formula, one built by analogy with a form of SrIn₂O₄, in space group Pnma."]}, "run_times": {"this_property": ["Our DFT code, r²SCAN single point (14 atoms, 4×4×4 k-mesh): 6 s on 4 vCPUs (Intel Xeon).", "Our DFT code, HSE06 single point with band energies (14 atoms, 4×4×4 k-mesh, bands at 1 k-point): 21 s on 16 vCPUs (Intel Xeon).", "Our DFT code, r²SCAN single point with band energies (14 atoms, 5×5×5 k-mesh, bands at 4 k-points): 4 s on 4 vCPUs (Intel Xeon 6975P-C).", "Our DFT code, r²SCAN DFPT Γ-point phonons, permittivity and Born charges with their ground state (14 atoms, 4×4×4 k-mesh, further k-points of its own for the field's response): 55 s on 4 vCPUs (Intel Xeon 6975P-C).", "pydefect, finite-size charge corrections, 15 runs: 2 to 4 s each on 4 vCPUs (AMD EPYC), summing to 49 s.", "Its runs, timed or not, include those on the perfect crystal, and any on an element, but not those behind its hull of competing phases."]}}